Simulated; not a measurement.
{"material": "LaCoAl4", "space_group": "Pmma (51)", "method": "Plane-wave PAW DFT in our DFT code, on a perfect, fully ordered crystal, which may really be disordered, or stable only at another pressure or temperature. The main method, r²SCAN, relaxed it at 0 K within its space group, and searched its primitive cell for a lower electronic or magnetic state. Its Fermi surface is in r²SCAN, PBEsol, LAK (the meta-GGA of Lebeda, Aschebrock and Kümmel), HSE06 and r²SCAN with spin–orbit coupling, all from that structure and any moments, with no further search. Spin–orbit coupling is left out unless it's named. The interpolated bands were cut into sheets at a row of energies, for a thermal mean at 295 K, and Chambers's formula was summed over the electrons' semiclassical orbits on them, without magnetic breakdown. Except in any section on phonons, the scattering isn't calculated. Every state is assumed to have either the same mean free path λ or the same relaxation time, whose size then cancels from the weak-field Hall coefficient. The Hall tensors for assumed scattering in r²SCAN, PBEsol, LAK, HSE06 and r²SCAN with spin–orbit coupling, at 295 K, and any bands' parts of them, come instead from further runs, in which our own code summed the weak-field limit of Chambers's formula over the sheets' triangles, with no orbits. Those sheets were cut at the usual accuracy. In LAK that sum took a denser row of energies, since its terms change sharply with energy.", "definitions": "The Hall tensor R is that of E = (R B) × J, and is negative for electrons. Its mean is a third of its trace. The Hall density is 1/|eR|, from that mean, and counts the carriers only for a single round pocket. ρλ is the resistivity times an equal path, and its mean is that of the mean conductivity. The Hall mobility is the size of the mean R over the mean resistivity, so in an anisotropic metal it mixes directions. It's left out where the anisotropy is extreme, or puts it above the mobility for every choice of axes. The ballistic conductance is per area of the named plane. x lies along a, y in the plane of a and b, and z at right angles to both.", "tests": "Our tests, as shares of a Hall tensor's largest component (or of 0.5e-10 m³/C, if that is more), for assumed scattering: in the main method, finer meshes and sheets moved about 4,000 metals' tensors at 0 K by a median 0.3%, about one in 100 by over 10%, and the worst by 56%. Our own sum over the triangles stands in for the orbits where the usual sheets failed, where ρλ differs over tenfold between directions, or where the tensors at 0 and 295 K lie very far apart. In PBEsol, VASP with BoltzTraP2 repeated 131 cells of up to 8 atoms within a median 2.5% for equal paths and 5% for equal times, though a tenth were over about 20% off, and the worst 73%. The finer settings moved the mean transverse magnetoresistance at 100 T nm by a median 0.3% of itself and up to 20%, where it's over 0.001%. HSE06's k-mesh is twice as coarse as the others', and neither it nor the phonons' meshes were tested.", "lab_check": "Our Hall coefficients missed their lab check, which was fixed beforehand for equal paths. In 15 nonmagnetic compounds at room temperature, two of them silicides and none an aluminide, the main method's differed from the measured ones by a median 59%, with one sign wrong, and 5 of 14 elements' signs were wrong too. For equal times the compounds' differed by 57%, with no sign wrong. With the phonons' own scattering they differed by 39%, with no sign wrong, in the 14 that gave a value. Most of the measurements are of films or were read off figures, and three doubtful ones were left out. Other studies of three of our worst misses, which we looked for only afterwards, differ from those used by up to tenfold and lie nearer to ours, so these figures may overstate our errors up to twofold.", "doubts": ["Some of these results are doubtful; see the notes after them."], "with_the_phonons'_scattering": "Its phonons weren't calculated, so its stability is unchecked too.", "Hall_coefficient_at_295_K_for_assumed_scattering_1e-10_m3_C": {"r²SCAN": {"equal_mean_free_paths": {"field along a": -4.91, "field along b": 3.54, "field along c": 7.26, "mean": 1.96}, "equal_relaxation_times": {"field along a": 37.8, "field along b": 29.8, "field along c": 61.2, "mean": 42.9}}, "PBEsol": {"equal_mean_free_paths": {"field along a": -11.0, "field along b": 0.116, "field along c": -2.35, "mean": -4.4}, "equal_relaxation_times": {"field along a": 27.3, "field along b": 21.3, "field along c": 40.2, "mean": 29.6}}, "LAK": {"equal_mean_free_paths": {"field along a": -5.83, "field along b": 7.21, "field along c": -3.16, "mean": -0.595}, "equal_relaxation_times": {"field along a": 49.4, "field along b": 38.3, "field along c": 49.9, "mean": 45.9}}, "HSE06": {"equal_mean_free_paths": {"field along a": -11.9, "field along b": -0.645, "field along c": -69.9, "mean": -27.5}, "equal_relaxation_times": {"field along a": 48.4, "field along b": 27.7, "field along c": -78.4, "mean": -0.786}}, "r²SCAN with spin–orbit coupling": {"equal_mean_free_paths": {"field along a": -3.72, "field along b": 3.95, "field along c": 8.71, "mean": 2.98}, "equal_relaxation_times": {"field along a": 38.5, "field along b": 31.3, "field along c": 64.1, "mean": 44.6}}}, "its_mean_for_equal_paths": {"sign": "The methods disagree on its sign.", "range_across_methods_1e-10_m3_C": 30.5, "as_percent_of_their_mean_size": 410.0, "equal_times_give_the_opposite_sign_in": ["PBEsol", "LAK"]}, "from_that_mean": {"r²SCAN": {"sign": "as of holes", "Hall_density_1e22_per_cm3": 3.18, "Hall_density_per_atom": 0.575, "Hall_mobility_for_each_nm_of_path_cm2_V_s": 0.314}, "HSE06": {"sign": "as of electrons", "Hall_density_1e22_per_cm3": 0.227, "Hall_density_per_atom": 0.0411, "Hall_mobility_for_each_nm_of_path_cm2_V_s": 3.49}, "r²SCAN with spin–orbit coupling": {"sign": "as of holes", "Hall_density_1e22_per_cm3": 2.1, "Hall_density_per_atom": 0.379, "Hall_mobility_for_each_nm_of_path_cm2_V_s": 0.474}}, "by_band_in_r²SCAN_for_equal_paths": {"about": "The bands near the Fermi level, upwards in energy, but for those with next to no part. Two that a screw axis sticks together on a face of the zone count as one.", "bands": [{"percent_of_the_conductivity": 53.0, "part_of_the_mean_Hall_coefficient_1e-10_m3_C": 33.6}, {"percent_of_the_conductivity": 47.0, "part_of_the_mean_Hall_coefficient_1e-10_m3_C": -31.7}]}, "magnetoresistance": {"about": "The rise of the resistivity in a field, in % and to no finer than 0.001, for equal paths. It depends only on the field times the path. A mean is over fields and currents along x, y and z. These values have no lab check.", "transverse_mean": {"r²SCAN": {"100 T nm": 3.7, "1000 T nm": 88.0}, "PBEsol": {"100 T nm": 3.6, "1000 T nm": 90.0}, "LAK": {"100 T nm": 4.2, "1000 T nm": 95.0}, "HSE06": {"100 T nm": 4.5, "1000 T nm": 110.0}, "r²SCAN with spin–orbit coupling": {"100 T nm": 3.5, "1000 T nm": 86.0}}, "longitudinal_mean": {"r²SCAN": {"100 T nm": 0.94, "1000 T nm": 9.1}, "PBEsol": {"100 T nm": 0.89, "1000 T nm": 9.2}, "LAK": {"100 T nm": 1.0, "1000 T nm": 8.9}, "HSE06": {"100 T nm": 1.2, "1000 T nm": 9.1}, "r²SCAN with spin–orbit coupling": {"100 T nm": 0.83, "1000 T nm": 8.6}}, "in_r²SCAN_at_100_T_nm": {"field along x": {"current along x": 0.95, "current along y": 2.6, "current along z": 2.3}, "field along y": {"current along x": 3.2, "current along y": 1.1, "current along z": 2.6}, "field along z": {"current along x": 6.2, "current along y": 5.4, "current along z": 0.75}}}, "Fermi_surface": {"r²SCAN": {"rho_lambda_1e-16_ohm_m2": {"along a": 58.9, "along b": 76.4, "along c": 55.8, "mean": 62.5}, "mean_speed_1e5_m_s": 3.76, "ballistic_conductance_1e15_S_m2": {"(001)": 0.123, "(100)": 0.119, "(010)": 0.1, "(110)": 0.11, "(101)": 0.128, "(011)": 0.111, "(111)": 0.117}}, "PBEsol": {"rho_lambda_1e-16_ohm_m2": {"along a": 55.4, "along b": 71.7, "along c": 49.0, "mean": 57.2}, "mean_speed_1e5_m_s": 3.45, "ballistic_conductance_1e15_S_m2": {"(001)": 0.137, "(100)": 0.127, "(010)": 0.107, "(110)": 0.119, "(101)": 0.142, "(011)": 0.121, "(111)": 0.127}}, "LAK": {"rho_lambda_1e-16_ohm_m2": {"along a": 68.3, "along b": 91.1, "along c": 62.4, "mean": 72.0}, "mean_speed_1e5_m_s": 3.91, "ballistic_conductance_1e15_S_m2": {"(001)": 0.109, "(100)": 0.103, "(010)": 0.0849, "(110)": 0.0944, "(101)": 0.112, "(011)": 0.0959, "(111)": 0.1}}, "HSE06": {"rho_lambda_1e-16_ohm_m2": {"along a": 75.4, "along b": 103.0, "along c": 65.9, "mean": 78.6}, "mean_speed_1e5_m_s": 4.82, "ballistic_conductance_1e15_S_m2": {"(001)": 0.102, "(100)": 0.0934, "(010)": 0.0751, "(110)": 0.0838, "(101)": 0.104, "(011)": 0.0884, "(111)": 0.0918}}, "r²SCAN with spin–orbit coupling": {"rho_lambda_1e-16_ohm_m2": {"along a": 59.1, "along b": 76.8, "along c": 56.2, "mean": 62.8}, "mean_speed_1e5_m_s": 3.75, "ballistic_conductance_1e15_S_m2": {"(001)": 0.122, "(100)": 0.119, "(010)": 0.0996, "(110)": 0.11, "(101)": 0.128, "(011)": 0.111, "(111)": 0.116}}}, "at_0_K": {"Hall_coefficient_1e-10_m3_C": {"r²SCAN": {"equal_mean_free_paths": {"field along a": -17.1, "field along b": 8.49, "field along c": 21.0, "mean": 4.13}, "equal_relaxation_times": {"field along a": 39.6, "field along b": 36.2, "field along c": 91.9, "mean": 55.9}}, "PBEsol": {"equal_mean_free_paths": {"field along a": -18.4, "field along b": -0.435, "field along c": 2.86, "mean": -5.31}, "equal_relaxation_times": {"field along a": 28.7, "field along b": 23.8, "field along c": 55.7, "mean": 36.1}}, "LAK": {"equal_mean_free_paths": {"field along a": -27.9, "field along b": 8.07, "field along c": 0.43, "mean": -6.47}, "equal_relaxation_times": {"field along a": 46.8, "field along b": 46.0, "field along c": 76.7, "mean": 56.5}}, "HSE06": {"equal_mean_free_paths": {"field along a": -26.7, "field along b": -1.28, "field along c": -103.0, "mean": -43.6}, "equal_relaxation_times": {"field along a": 44.5, "field along b": 30.3, "field along c": -138.0, "mean": -20.9}}, "r²SCAN with spin–orbit coupling": {"equal_mean_free_paths": {"field along a": -14.7, "field along b": 6.69, "field along c": 23.5, "mean": 5.19}, "equal_relaxation_times": {"field along a": 42.0, "field along b": 37.7, "field along c": 98.9, "mean": 59.5}}}, "largest_change_of_a_component_with_finer_meshes_and_sheets_in_r²SCAN": {"equal_mean_free_paths": {"1e-10_m3_C": 0.063, "percent_of_the_largest_component": 0.3}, "equal_relaxation_times": {"1e-10_m3_C": 0.14, "percent_of_the_largest_component": 0.2}}}, "copper_calculated_likewise": {"Hall_coefficient_at_295_K_1e-10_m3_C": {"with_the_phonons'_scattering": {"r²SCAN": -0.399, "PBEsol": -0.389, "RPBE": -0.477}, "equal_mean_free_paths": {"r²SCAN": -0.357, "PBEsol": -0.358, "LAK": -0.35, "HSE06": -0.375}, "equal_relaxation_times": {"r²SCAN": -0.452, "PBEsol": -0.453, "LAK": -0.444, "HSE06": -0.472}}, "transverse_magnetoresistance_at_100_T_nm_percent": {"r²SCAN": 0.027, "PBEsol": 0.027, "LAK": 0.027, "HSE06": 0.028}}, "structure_in_r²SCAN": {"conventional_cell": {"lengths_A": [7.6612, 4.0378, 7.0194], "angles_deg": [90.0, 90.0, 90.0]}, "primitive_vectors_A": [[7.6612, 0.0, 0.0], [0.0, 4.0378, 0.0], [0.0, 0.0, 7.0194]], "fractional_sites": [["La", 0.25, 0.0, 0.3897], ["La", 0.75, 0.0, 0.6103], ["Co", 0.25, 0.0, 0.8205], ["Co", 0.75, 0.0, 0.1795], ["Al", 0.0, 0.0, 0.0], ["Al", 0.5, 0.0, 0.0], ["Al", 0.25, 0.5, 0.0449], ["Al", 0.75, 0.5, 0.9551], ["Al", 0.072, 0.5, 0.7144], ["Al", 0.428, 0.5, 0.7144], ["Al", 0.928, 0.5, 0.2856], ["Al", 0.572, 0.5, 0.2856]]}, "notes_on_the_results": {"doubts": ["For a field along at least one axis, the Hall coefficient's sign depends on the scattering.", "In r²SCAN its bands' parts of the mean Hall coefficient for equal paths nearly cancel, so unequal scattering could change even its sign.", "In r²SCAN the Hall tensor's terms change sharply with energy, which our row of energies may not resolve, so at 295 K it may be 10% off or more."]}, "run_times": ["r²SCAN relaxation of the crystal, with a search for lower electronic states, in our DFT code (12 atoms): 164 s on 32 vCPUs (AMD EPYC).", "r²SCAN Fermi sheets at 295 K, with their orbits in a magnetic field, in our DFT code (12 atoms): 266 s on 16 vCPUs (Intel Xeon).", "r²SCAN Fermi sheets at 0 K, with their orbits in a magnetic field, in our DFT code, 2 runs (12 atoms): 77 to 105 s each on 16 vCPUs (AMD EPYC 9755, Intel Xeon).", "PBEsol Fermi sheets at 295 K, with their orbits in a magnetic field, in our DFT code (12 atoms): 88 s on 16 vCPUs (AMD EPYC).", "PBEsol Fermi sheets at 0 K, with their orbits in a magnetic field, in our DFT code (12 atoms): 22 s on 16 vCPUs (Intel Xeon).", "LAK Fermi sheets at 295 K, with their orbits in a magnetic field, in our DFT code (12 atoms): 205 s on 16 vCPUs (Intel Xeon).", "LAK Fermi sheets at 0 K, with their orbits in a magnetic field, in our DFT code (12 atoms): 44 s on 16 vCPUs (Intel Xeon).", "HSE06 Fermi sheets at 295 K, with their orbits in a magnetic field, in our DFT code (12 atoms): 131 s on 16 vCPUs (AMD EPYC).", "HSE06 Fermi sheets at 0 K, with their orbits in a magnetic field, in our DFT code (12 atoms): 84 s on 16 vCPUs (Intel Xeon).", "r²SCAN with spin–orbit coupling Fermi sheets at 295 K, with their orbits in a magnetic field, in our DFT code (12 atoms): 248 s on 16 vCPUs (AMD EPYC).", "r²SCAN with spin–orbit coupling Fermi sheets at 0 K, with their orbits in a magnetic field, in our DFT code (12 atoms): 104 s on 16 vCPUs (AMD EPYC).", "r²SCAN Fermi sheets at 295 K, for the sum over their triangles, in our DFT code (12 atoms): 294 s on 16 vCPUs (Intel Xeon).", "PBEsol Fermi sheets at 295 K, for the sum over their triangles, in our DFT code (12 atoms): 164 s on 16 vCPUs (Intel Xeon).", "LAK Fermi sheets at 295 K, for the sum over their triangles, in our DFT code, 2 runs (12 atoms): 124 to 256 s each on 16 vCPUs (AMD EPYC, Intel Xeon).", "HSE06 Fermi sheets at 295 K, for the sum over their triangles, in our DFT code (12 atoms): 466 s on 16 vCPUs (Intel Xeon).", "r²SCAN with spin–orbit coupling Fermi sheets at 295 K, for the sum over their triangles, in our DFT code (12 atoms): 578 s on 16 vCPUs (Intel Xeon)."]}